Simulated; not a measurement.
{"formula": "Zr5Fe2", "space_group": "C2/c", "property": "Bader charges", "method": {"name": "r²SCAN, with Bader's analysis of the density", "program": "our DFT code", "known_error": "In our tests on over 100 crystals, our DFT code's and VASP's mean charges of an element differed by 0.01 e in the median, and by about 0.3 e at most, in perchlorates, where our DFT code's match a calculation with all the electrons."}, "notes": ["Sites are numbered by element in the order of the structure's list, and are given only where an element's atoms differ by 0.05 e or more.", "A Bader charge is not an oxidation state: in a salt it's usually smaller, and in an alloy it also counts how the atoms share the space.", "Our own script averages the atoms' charges, and gives any maximum of the density on a bond between two like atoms of a non-metal or metalloid to those atoms.", "Electrons between the atoms, as in an electride, count as an atom's unless the density has a maximum there.", "The remaining notes are on the crystal's structure and ground state.", "r²SCAN puts the magnetic metals Cr, Fe and Co too low in energy beside many of their compounds, so one that has been made can seem unstable, most of all where that element is among its competing phases."], "caution": "The crystal's structure or ground state is in some doubt; see the notes after the results.", "values": {"mean_charges_e": {"Zr": 0.9, "Fe": -2.25}, "charges_of_unlike_sites_e": {"Zr1": 0.97, "Zr2": 0.94, "Zr3": 0.83}, "mean_basin_volumes_Å3": {"Zr": 18.5, "Fe": 23.2}}, "structure": {"cell": {"a": 14.936, "b": 5.905, "c": 6.321, "beta": 95.29}, "sites": [["Zr", "4e", 0, 0.0713, 0.25], ["Zr", "8f", 0.0931, 0.3854, 0.9162], ["Zr", "8f", 0.2193, 0.0674, 0.316], ["Fe", "8f", 0.1117, 0.2099, 0.5691]], "relaxed_in": "r²SCAN", "starting_structure": "a calculated one from the Alexandria database"}, "ground_state": {"method": "r²SCAN", "program": "our DFT code", "energy_above_hull_meV_per_atom": 136, "magnetic_order": "antiferromagnetic"}, "notes_on_the_results": {"notes": ["The remaining notes are on the crystal's structure and ground state.", "DFT often gives a metal weak moments that the real one lacks, so this one's may not be real."]}, "run_times": {"this_property": ["Our DFT code, r²SCAN single point with Bader charges (14 atoms, 360 k-points, spin-polarised): 3.2 min on 16 vCPUs (AMD EPYC)."]}}